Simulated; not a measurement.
{"formula": "Rh5Pt", "space_group": "P4/mmm", "property": "orbital make-up of the electronic states", "method": {"name": "r²SCAN, with Löwdin's projections of the states", "program": "our DFT code", "known_error": "In our tests on 61 crystals, our DFT code and VASP agreed within 0.05 eV on a centre and 1 point on a share nine times in ten, but another choice of orbitals often changes a share by 10 to 60% of itself, and typically moves a centre by 0.1 eV, or by 0.3 for an early metal's d and 0.7 for a metal's p."}, "notes": ["Our DFT code projects the states on free atoms' orbitals, made orthogonal by Löwdin's method, and our own script averages over energy, so counts and shares are approximate.", "A shell's centre is the mean energy of the middle 80% of its filled states, over all its element's atoms, and its marks are the means around their 10% and 90% points. Its count includes its share of the bonds, so a formally empty shell has one too.", "Energies are from the Fermi level, and states are counted down to −12 eV. A shell may have gaps between its marks, so its centre is a mean and needn't be a level. Weight in a distant band can pull a mark far out, and the centre too.", "Densities of states are of both spins, and are converged to about 5%, except beside narrow peaks and in dips. Those at the Fermi level are averaged over about 0.1 eV, so beside a steep edge they take in its tail.", "The rest of the states lies in shells that aren't named, such as most elements' outer s, or in no orbital, as between the atoms. Most metals' empty p shells aren't projected on, so their neighbours' counts and shares take in part of that weight.", "These states are calculated without spin–orbit coupling, which would split Pt 5d."], "structure": {"cell": {"a": 2.701, "c": 11.496}, "sites": [["Rh", "1a", 0, 0, 0], ["Rh", "2g", 0, 0, 0.3272], ["Rh", "2h", 0.5, 0.5, 0.165], ["Pt", "1d", 0.5, 0.5, 0.5]], "relaxed_in": "r²SCAN", "starting_structure": "a calculated one from the Alexandria database"}, "values": {"filled_shells": {"Rh 4d": {"electrons_per_atom": 8.1, "centre_eV": -3.1, "lower_mark_eV": -5.6, "upper_mark_eV": -0.7}, "Pt 5d": {"electrons_per_atom": 8.8, "centre_eV": -3.87, "lower_mark_eV": -6.2, "upper_mark_eV": -1.1}}, "states_at_the_fermi_level_per_eV_per_atom": 1.36, "mean_states_per_eV_per_atom_in_ranges_from_the_fermi_level": {"−1.5 to 0 eV": 1.24, "−0.3 to 0 eV": 1.24, "0 to 0.3 eV": 1.55, "0 to 1.5 eV": 0.99}, "shares_at_the_fermi_level_percent": {"Rh 4d": 84, "Pt 5d": 12, "the rest": 4}, "states_at_the_fermi_level_per_eV_per_atom_of_its_element": {"Rh 4d": 1.37, "Pt 5d": 0.99}}, "ground_state": {"method": "r²SCAN", "program": "our DFT code", "energy_above_hull_meV_per_atom": 7, "magnetic_order": "none"}, "notes_on_the_results": {"notes": ["Within 1.5 eV of the Fermi level the density of states, per eV and atom and averaged over about 0.1 eV, is highest (1.88) at +0.40 eV. Within 1.5 eV of the Fermi level it is lowest (0.23) at +1.45 eV.", "The remaining notes are on the crystal's structure and ground state.", "The crystal lies 7 meV per atom above another structure of this formula, one from Alexandria in space group Cmmm."]}, "run_times": {"this_property": ["Our DFT code, r²SCAN single point with density of states (6 atoms, 507 k-points, 3,456-point k-mesh for the density of states): 43 s on 4 vCPUs (Intel Xeon)."]}}